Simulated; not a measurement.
{"formula": "Rh3Te2", "space_group": "Ibam", "property": "relaxed structure and formation energy", "method": {"name": "r²SCAN", "program": "our DFT code", "known_error": "On compounds other than oxides and halides in our tests, it missed measured formation enthalpies by 0.06 eV per atom and volumes by 1.6% on average. Its competing phases and elements may have used any of our builds. Put on one zero, their energies agreed within 0.13 meV per atom in nine of ten, but about one magnetic run in fifty ended in another state."}, "notes": ["A learned potential took the relaxation's first steps, and DFT finished it. No distortion of lower symmetry was looked for, except any that an order of spins or orbitals brings, so the crystal may be unstable against one.", "The values with spin–orbit coupling rest on a further run, with no atom moved. All the others leave it out. In our tests on six compounds, our DFT code and VASP differed by 0.01 eV per atom on average in the coupling's effect on the formation energy.", "The hull is built from a list of measured and predicted phases of these elements, in the same method. Most of those were relaxed by a learned potential and then loosely by DFT, which in a few left the potential's cell as it was.", "In our tests the cohesive energies of 22 transition metals missed by 0.4 eV per atom on average, and a compound carries its elements' errors in proportion.", "The states at the Fermi level are averaged over about 0.1 eV.", "A label such as Rh1 counts that element's sites, in the structure's order.", "The formation energy is relative to fcc Rh and trigonal Te."], "caution": "Some of these results are doubtful; see the notes after them.", "values": {"formation_energy_eV_per_atom": -0.285, "energy_above_hull_meV_per_atom": 32, "cohesive_energy_eV_per_atom": 4.46, "band_gap_eV": 0.0, "states_at_fermi_level_per_eV_per_atom": 0.67, "unenhanced_sommerfeld_coefficient_mJ_per_K2_per_mol_of_atoms": 1.57, "density_g_per_cm3": 10.22, "volume_Å3_per_atom": 18.32, "magnetic_order": "none", "formation_energy_with_spin_orbit_eV_per_atom": -0.271, "band_gap_with_spin_orbit_eV": 0.0, "states_at_fermi_level_with_spin_orbit_per_eV_per_atom": 0.67, "dimensions_of_bonding": 3, "is_polar": false, "nearest_neighbours_Å": {"Rh–Te": 2.55}, "neighbours": {"Rh1": "4 Te at 2.60 Å and 6 Rh (2 at 2.65 and 4 at 2.95 Å) [RhTe₄ tetrahedron, angles 103 to 119°]", "Rh2": "5 Te at 2.55 to 2.89 Å and 5 Rh (1 at 2.87, 2 at 2.95 and 2 at 3.14 Å)", "Te": "7 Rh at 2.55 to 2.89 Å"}, "lowest_mixture_of_other_formulas": [{"formula": "RhTe", "space_group": "P2_1/c", "share_of_atoms": 0.8, "formation_energy_eV_per_atom": -0.397, "structure_is_by_analogy": true}, {"formula": "Rh", "share_of_atoms": 0.2}], "energy_above_that_mixture_meV_per_atom": 32}, "measured": ["Measured on Te2Rh3 (Cmcm): volume 17.70 Å³/atom (diffraction)."], "structure": {"cell": {"a": 6.423, "b": 10.773, "c": 5.295}, "sites": [["Rh", "4a", 0, 0, 0.25], ["Rh", "8j", 0.1319, 0.3927, 0], ["Te", "8j", 0.2414, 0.15, 0]], "relaxed_in": "r²SCAN", "before_relaxation": {"source": "a calculated one from the Alexandria database", "space_group": "Ibam", "cell": {"a": 6.438, "b": 10.873, "c": 5.326}, "sites": [["Rh", "4a", 0, 0, 0.25], ["Rh", "8j", 0.1325, 0.3938, 0], ["Te", "8j", 0.2403, 0.152, 0]]}}, "notes_on_the_results": {"notes": ["Through its 4 Te, Rh1 shares edges with 6 Rh, and corners with 12 Rh (Rh–Te–Rh 116 to 123°). Through its 5 Te, Rh2 shares edges with 9 Rh, and corners with 12 Rh (Rh–Te–Rh 115 to 179°).", "Another structure of this formula, one from Alexandria in space group P2_1/m, lies 22 meV per atom below the crystal. That structure has a formation energy of −0.307 eV per atom and 20.0 Å³ per atom, and is listed with 10 atoms in its primitive cell. On its own mesh of k-points, that structure's gap is zero in r²SCAN.", "Another structure of this formula, a measured one (COD 2310516) in space group Cmcm, lies 4 meV per atom above the crystal, which counts as a tie, and its volume is about 2% smaller.", "No lower state came from starting with parallel or opposed spins."]}, "run_times": {"relaxation_and_ground_state": ["The learned potential PET-MAD, first guess at the structure, which DFT may not use (10 atoms): 13 s on 4 vCPUs (AMD EPYC).", "Our DFT code, r²SCAN single point, 8 runs (10 atoms): from 7 s (200 k-points, light settings) to 20 s (576 k-points) on 4 vCPUs (AMD EPYC), summing to 89 s.", "Our DFT code, r²SCAN single point, 5 runs (spin-polarised, light settings): from 17 s (10 atoms, 200 k-points) to 47 s (20 atoms, 128 k-points) on 16 vCPUs (Intel Xeon), summing to 2.0 min.", "Our DFT code, r²SCAN relaxation (10 atoms, 240 k-points, 5 steps): 11 s on 16 vCPUs (Intel Xeon).", "Our DFT code, r²SCAN single point with band energies (10 atoms, 240 k-points, bands at 193 k-points): 16 s on 16 vCPUs (Intel Xeon).", "Our DFT code, r²SCAN single point with density of states (10 atoms, 135 k-points, 1,080-point k-mesh for the density of states): 11 s on 16 vCPUs (Intel Xeon).", "Our DFT code, r²SCAN+SOC single point with density of states (10 atoms, 135 k-points, 1,080-point k-mesh for the density of states): 23 s on 16 vCPUs (AMD EPYC).", "Together these used 55 vCPU-minutes."]}}